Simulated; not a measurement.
{"series": "Single H atoms in oxygen vacancies in amorphous In–Zn oxide (In:Zn = 5:1)", "what_changes": "the site, named by the metals about the O that was taken out", "about": "These values are gathered from the members' own records, and the series may have further members that aren't given here. A pair of members is compared in the methods that have both. The methods disagree on it if two put it in opposite orders, each by more than any stated margin, and it's otherwise too close to tell if one is within that margin. Signs are counted likewise. A percentage is null where the mean size is within the margin. Agreement between methods doesn't show that they're right.", "quantities": [{"quantity": "the level (+1/−1) from the conduction edge, in eV"}, {"quantity": "the level (+1/−1) from the conduction edge once each charge has made the most downhill of its lowest few hops, if any, in eV"}, {"quantity": "the formation energy at charge +1, in eV"}, {"quantity": "the formation energy at charge −1, in eV"}, {"quantity": "the energy of filling the same site's vacancy from H₂, from charge 0 to +1, for each H and with electrons at the conduction edge, in eV", "methods_and_checks": ["Plane-wave PAW DFT, in periodic amorphous cells of about 72 metal atoms that a learned potential quenched and r²SCAN relaxed. r²SCAN found the structures, and the hybrids are single points there. DD-PBE0 has 1/ε∞ of exact exchange, and HISS is a double range-separated hybrid. \"HSE06, relaxed\" is no single point, but has each structure converged again in HSE06. At each charge DFT relaxed starting structures about the site, and for a full shell that stayed there a learned potential proposed more. The lowest form at the site was taken, which needn't be the lowest in the cell. Where hops were searched, it then settled, step by step, into any lower minimum that it reaches with its electrons kept, either over less than 0.2 eV or, if that minimum is no hop away, by a way no higher than its lowest hop. Values are for the settled form unless they say otherwise. Only forms with the H on metal were searched, and a hydroxyl beside trapped electrons may lie lower. Further electrons count as the defect's if a metal within 4.2 Å of the H has a good share of them, so their trap may be a new bond beside it. Some starts at −1 moved metals or an O by 1 to 3 Å to make room for one, and how fast such a form arises is unknown. The learned potential followed up only the first round of those starts, and only where that gave a new or lower form. A formation energy has the Fermi level at the conduction edge, counts O from ½O₂ and H from ½H₂ at rest, and has Kumagai and Oba's correction for a charge's images. A level (q/q′) is the Fermi level at which those charges tie. Levels are counted from the same method's conduction edge in the perfect cell, with its atoms at rest, so a negative one is in the gap and a positive one in the band. A site that has no such form, as one that traps nothing, has no value. From each method's conduction edge, 29 levels lay on average 0.57 eV higher in r²SCAN than in the RPA with G₀W₀'s edge, and 0.40 higher in HSE06 (19 and 14% of G₀W₀'s gap). DD-PBE0's and HISS's differed from the RPA's by 2 and 5% of it (root mean squares), though their gaps are 17% wider. In a larger sample r²SCAN's offset from the RPA was about 60% greater in Ga₂O₃ than in In-rich films, and HSE06's 35% (from seven and eight levels), so both probably understate a fall in levels with Ga. Shallow forms may ionise in a larger cell, and are commonest in films with little Ga. We found no measured thermodynamic level or formation energy of this defect in an amorphous film, so those and their trends with composition are unchecked. In crystalline ZnO, r²SCAN makes H on an O site a shallow donor, as is observed. Five of hydrogen's harmonic wavenumbers in crystalline ZnO and In₂O₃ were 5.3% from measured ones in r²SCAN (root mean square, with the stretches' anharmonicity taken out), which just misses our bar of 5%. This defect's two were 8% low and 5% high. HSE06's gap of amorphous InGaZnO₄ is 21% under measured ones, and DD-PBE0's and HISS's are 8 to 9% over."], "members": [{"member": "cell 1, site 137 (In3)", "note": "The bare vacancy is shallow in r²SCAN.", "r²SCAN": -0.85, "HSE06": -0.67, "DD-PBE0": -0.4, "HISS": -0.51, "HSE06, relaxed": -0.63}, {"member": "cell 1, site 140 (In3Zn)", "note": "The bare vacancy is shallow in r²SCAN.", "r²SCAN": -0.77, "HSE06": -0.64, "DD-PBE0": -0.39, "HISS": -0.59, "HSE06, relaxed": -0.57}, {"member": "cell 2, site 136 (In4)", "note": "The bare vacancy is shallow in r²SCAN.", "r²SCAN": -0.5, "HSE06": -0.43, "DD-PBE0": -0.16, "HISS": -0.51}, {"member": "cell 2, site 88 (InZn2)", "r²SCAN": -0.25, "HSE06": -0.15, "DD-PBE0": 0.13, "HISS": 0.04, "HSE06, relaxed": -0.15}, {"member": "cell 3, site 108 (In3)", "note": "The bare vacancy is shallow in r²SCAN.", "r²SCAN": -0.56, "HSE06": -0.37, "DD-PBE0": -0.1, "HISS": -0.23, "HSE06, relaxed": -0.31}, {"member": "cell 3, site 139 (In3Zn)", "note": "The bare vacancy is shallow in r²SCAN.", "HSE06": -0.84, "DD-PBE0": -0.6, "HISS": -0.88, "HSE06, relaxed": -0.72}, {"member": "cell 3, site 164 (In2Zn)", "r²SCAN": -1.42, "HSE06": -1.2, "DD-PBE0": -0.94, "HISS": -1.05, "HSE06, relaxed": -1.15}, {"member": "cell 4, site 123 (In4)", "note": "The bare vacancy is shallow in r²SCAN.", "r²SCAN": -0.71, "HSE06": -0.61, "DD-PBE0": -0.34, "HISS": -0.57, "HSE06, relaxed": -0.55}, {"member": "cell 4, site 76 (In3)", "HSE06": -0.77, "DD-PBE0": -0.5, "HISS": -0.49, "HSE06, relaxed": -0.73}, {"member": "cell 4, site 96 (In4)", "note": "The bare vacancy is shallow in r²SCAN.", "r²SCAN": -0.66, "HSE06": -0.54, "DD-PBE0": -0.28, "HISS": -0.49, "HSE06, relaxed": -0.5}, {"member": "cell 5, site 143 (In2Zn2)", "note": "The bare vacancy is shallow in r²SCAN.", "r²SCAN": -1.34, "HSE06": -1.24, "DD-PBE0": -0.97, "HISS": -1.23, "HSE06, relaxed": -1.2}, {"member": "cell 5, site 156 (In3)", "r²SCAN": -0.74, "HSE06": -0.56, "DD-PBE0": -0.29, "HISS": -0.4, "HSE06, relaxed": -0.53}, {"member": "cell 6, site 100 (In2Zn)", "note": "The bare vacancy is shallow in r²SCAN.", "r²SCAN": -2.73, "HSE06": -2.67, "DD-PBE0": -2.4, "HISS": -2.77, "HSE06, relaxed": -2.62}, {"member": "cell 6, site 133 (In3Zn)", "note": "The bare vacancy is shallow in r²SCAN.", "r²SCAN": -1.19, "HSE06": -1.06, "DD-PBE0": -0.81, "HISS": -1.09, "HSE06, relaxed": -1.0}, {"member": "cell 6, site 158 (InZn2)", "r²SCAN": -0.93, "HSE06": -0.78, "DD-PBE0": -0.49, "HISS": -0.63, "HSE06, relaxed": -0.74}]}, {"quantity": "the barrier of the lowest hop found at charge +1 (from H on metal to a hydroxyl), in eV", "methods_and_checks": ["Plane-wave PAW DFT, in periodic amorphous cells of about 72 metal atoms that a learned potential quenched and r²SCAN relaxed. r²SCAN found the structures, and the hybrids are single points there. DD-PBE0 has 1/ε∞ of exact exchange, and HISS is a double range-separated hybrid. \"HSE06, relaxed\" is no single point, but has each structure converged again in HSE06. At each charge DFT relaxed starting structures about the site, and for a full shell that stayed there a learned potential proposed more. The lowest form at the site was taken, which needn't be the lowest in the cell. Where hops were searched, it then settled, step by step, into any lower minimum that it reaches with its electrons kept, either over less than 0.2 eV or, if that minimum is no hop away, by a way no higher than its lowest hop. Values are for the settled form unless they say otherwise. Only forms with the H on metal were searched, and a hydroxyl beside trapped electrons may lie lower. Further electrons count as the defect's if a metal within 4.2 Å of the H has a good share of them, so their trap may be a new bond beside it. Some starts at −1 moved metals or an O by 1 to 3 Å to make room for one, and how fast such a form arises is unknown. The learned potential followed up only the first round of those starts, and only where that gave a new or lower form. A hop moves an O or H by over 1.5 Å to another site, or changes what an H is bonded to. It keeps any trapped electrons at every minimum and saddle on its way, and in r²SCAN has a barrier back of at least 0.15 eV. Its barrier is r²SCAN's highest saddle over the start, with no zero-point energy or correction for images. Where it has several, those within 0.1 eV of that one were tested too, and some lower ones, as where its prefactor is large. Its rate adds the waiting time over any of them that lengthens the wait by a quarter or more in some method. An untested one may still be the slowest. A rate is along that one way, and counts no time in any minimum but the start. A hop's end may fall further. A single hop may be undone, so these aren't the activation energies of diffusion. A hop is a site's lowest of its sort in r²SCAN, even where the defect would sooner ionise. A site has no value where none of that sort was converged, and may have none where its search suggests a lower one, so those that have one needn't be typical. Nor has it one in a method in which the hop is shallow, with a filled level at its start or a counted saddle over the conduction edge or within 0.3 eV of it. Against the RPA at the same structures, 36 barriers of defects with H were on average 12% lower in r²SCAN, and 7 to 8% in HSE06 and DD-PBE0, while HISS's scattered by 12%. For 24 of bare vacancies, the root mean square difference was 5% in HSE06 and DD-PBE0, 10% in r²SCAN and 14% in HISS. Converged again in cells eight times as large, in r²SCAN at the lower cutoff, 61 barriers moved by 0.10 eV (root mean square; 12% of their mean), and most where the defect rearranges the film widely. Nine more had saddles whose filled level lay over r²SCAN's conduction edge or within 0.3 eV of it, and at least four of those ionised. Even with their electrons kept at the defect, the nine fell by 25% on average (17% in HSE06 at those structures), and two by over 75%. We found no measured barrier or rate that is known to be this defect's, so these values are unchecked. Models of films' anneals and transistors' drift that were built on like calculations have missed their tests against measurements."], "members": [{"member": "cell 1, site 137 (In3)", "r²SCAN": 0.87, "HSE06": 0.93, "DD-PBE0": 0.93, "HISS": 1.15, "HSE06, relaxed": 0.94}, {"member": "cell 1, site 140 (In3Zn)", "r²SCAN": 0.76, "HSE06": 0.84, "DD-PBE0": 0.84, "HISS": 1.07, "HSE06, relaxed": 0.83}, {"member": "cell 2, site 136 (In4)", "r²SCAN": 1.07, "HSE06": 1.1, "DD-PBE0": 1.1, "HISS": 1.29}, {"member": "cell 2, site 81 (In3)", "note": "Its own metals are In4. In r²SCAN it would probably ionise first.", "r²SCAN": 1.15, "HSE06": 1.14, "DD-PBE0": 1.14, "HISS": 1.36, "HSE06, relaxed": 1.14}, {"member": "cell 2, site 88 (InZn2)", "r²SCAN": 0.98, "HSE06": 1.1, "DD-PBE0": 1.1, "HISS": 1.33, "HSE06, relaxed": 1.11}, {"member": "cell 3, site 108 (In3)", "r²SCAN": 0.99, "HSE06": 0.94, "DD-PBE0": 0.94, "HISS": 1.05}, {"member": "cell 3, site 139 (In3Zn)", "r²SCAN": 0.92, "HSE06": 1.01, "DD-PBE0": 1.01, "HISS": 1.24, "HSE06, relaxed": 1.0}, {"member": "cell 4, site 123 (In4)", "note": "In r²SCAN it would probably ionise first.", "r²SCAN": 1.38, "HSE06": 1.51, "DD-PBE0": 1.5, "HISS": 1.87, "HSE06, relaxed": 1.45}, {"member": "cell 4, site 76 (In3)", "r²SCAN": 0.83, "HSE06": 0.81, "DD-PBE0": 0.83, "HISS": 0.95, "HSE06, relaxed": 0.81}, {"member": "cell 4, site 96 (In4)", "r²SCAN": 0.93, "DD-PBE0": 0.97, "HISS": 1.12, "HSE06, relaxed": 0.97}, {"member": "cell 5, site 113 (In3)", "note": "Its defect led to a lower form of the cell.", "r²SCAN": 0.73, "HSE06": 0.77, "DD-PBE0": 0.78, "HISS": 0.97, "HSE06, relaxed": 0.77}, {"member": "cell 5, site 143 (In2Zn2)", "note": "In r²SCAN it would probably ionise first.", "r²SCAN": 1.99, "HSE06": 2.15, "DD-PBE0": 2.15, "HISS": 2.51, "HSE06, relaxed": 2.16}, {"member": "cell 5, site 156 (In3)", "note": "In r²SCAN it would probably ionise first.", "r²SCAN": 0.97, "HSE06": 0.95, "HISS": 1.06, "HSE06, relaxed": 0.95}, {"member": "cell 6, site 133 (In3Zn)", "r²SCAN": 1.21, "HSE06": 1.29, "DD-PBE0": 1.29, "HISS": 1.55}, {"member": "cell 6, site 158 (InZn2)", "note": "In r²SCAN it would probably ionise first.", "r²SCAN": 1.39, "HSE06": 1.52, "DD-PBE0": 1.52, "HISS": 1.84, "HSE06, relaxed": 1.52}, {"member": "cell 7, site 123 (In4)", "note": "In r²SCAN it would probably ionise first.", "r²SCAN": 1.33, "DD-PBE0": 1.42, "HISS": 1.66, "HSE06, relaxed": 1.42}, {"member": "cell 7, site 89 (In4)", "note": "In r²SCAN it would probably ionise first.", "r²SCAN": 0.75, "HSE06": 0.77, "DD-PBE0": 0.77, "HISS": 0.99, "HSE06, relaxed": 0.74}]}, {"quantity": "the energy of filling the same site's vacancy from H₂, from charge +2 to +1, for each H and with electrons at the conduction edge, in eV", "methods_and_checks": ["Plane-wave PAW DFT, in periodic amorphous cells of about 72 metal atoms that a learned potential quenched and r²SCAN relaxed. r²SCAN found the structures, and the hybrids are single points there. DD-PBE0 has 1/ε∞ of exact exchange, and HISS is a double range-separated hybrid. \"HSE06, relaxed\" is no single point, but has each structure converged again in HSE06. At each charge DFT relaxed starting structures about the site, and for a full shell that stayed there a learned potential proposed more. The lowest form at the site was taken, which needn't be the lowest in the cell. Where hops were searched, it then settled, step by step, into any lower minimum that it reaches with its electrons kept, either over less than 0.2 eV or, if that minimum is no hop away, by a way no higher than its lowest hop. Values are for the settled form unless they say otherwise. Only forms with the H on metal were searched, and a hydroxyl beside trapped electrons may lie lower. Further electrons count as the defect's if a metal within 4.2 Å of the H has a good share of them, so their trap may be a new bond beside it. Some starts at −1 moved metals or an O by 1 to 3 Å to make room for one, and how fast such a form arises is unknown. The learned potential followed up only the first round of those starts, and only where that gave a new or lower form. A formation energy has the Fermi level at the conduction edge, counts O from ½O₂ and H from ½H₂ at rest, and has Kumagai and Oba's correction for a charge's images. A level (q/q′) is the Fermi level at which those charges tie. Levels are counted from the same method's conduction edge in the perfect cell, with its atoms at rest, so a negative one is in the gap and a positive one in the band. A site that has no such form, as one that traps nothing, has no value. From each method's conduction edge, 29 levels lay on average 0.57 eV higher in r²SCAN than in the RPA with G₀W₀'s edge, and 0.40 higher in HSE06 (19 and 14% of G₀W₀'s gap). DD-PBE0's and HISS's differed from the RPA's by 2 and 5% of it (root mean squares), though their gaps are 17% wider. In a larger sample r²SCAN's offset from the RPA was about 60% greater in Ga₂O₃ than in In-rich films, and HSE06's 35% (from seven and eight levels), so both probably understate a fall in levels with Ga. Shallow forms may ionise in a larger cell, and are commonest in films with little Ga. We found no measured thermodynamic level or formation energy of this defect in an amorphous film, so those and their trends with composition are unchecked. In crystalline ZnO, r²SCAN makes H on an O site a shallow donor, as is observed. Five of hydrogen's harmonic wavenumbers in crystalline ZnO and In₂O₃ were 5.3% from measured ones in r²SCAN (root mean square, with the stretches' anharmonicity taken out), which just misses our bar of 5%. This defect's two were 8% low and 5% high. HSE06's gap of amorphous InGaZnO₄ is 21% under measured ones, and DD-PBE0's and HISS's are 8 to 9% over."], "members": [{"member": "cell 1, site 140 (In3Zn)", "r²SCAN": -0.17, "HSE06": -0.3, "DD-PBE0": -0.59, "HISS": -0.79, "HSE06, relaxed": -0.33}, {"member": "cell 1, site 151 (In4Zn)", "r²SCAN": 0.23, "HSE06": 0.1, "DD-PBE0": -0.19, "HISS": -0.36, "HSE06, relaxed": 0.07}, {"member": "cell 2, site 136 (In4)", "r²SCAN": 0.1, "HSE06": -0.04, "DD-PBE0": -0.33, "HISS": -0.61, "HSE06, relaxed": -0.07}, {"member": "cell 2, site 88 (InZn2)", "r²SCAN": -0.66, "HSE06": -0.77, "DD-PBE0": -1.05, "HSE06, relaxed": -0.82}, {"member": "cell 3, site 108 (In3)", "r²SCAN": -0.37, "HSE06": -0.44, "DD-PBE0": -0.73, "HISS": -0.81, "HSE06, relaxed": -0.49}, {"member": "cell 3, site 139 (In3Zn)", "r²SCAN": 0.98, "HSE06": 0.9, "DD-PBE0": 0.6, "HISS": 0.5, "HSE06, relaxed": 0.91}, {"member": "cell 3, site 164 (In2Zn)", "r²SCAN": 0.33, "HSE06": 0.24, "DD-PBE0": -0.04, "HISS": -0.16, "HSE06, relaxed": 0.26}, {"member": "cell 4, site 123 (In4)", "r²SCAN": 0.37, "HSE06": 0.21, "DD-PBE0": -0.07, "HISS": -0.27, "HSE06, relaxed": 0.18}, {"member": "cell 4, site 76 (In3)", "r²SCAN": -0.04, "HSE06": -0.2, "DD-PBE0": -0.49, "HISS": -0.73, "HSE06, relaxed": -0.24}, {"member": "cell 4, site 96 (In4)", "r²SCAN": 0.11, "HSE06": -0.14, "DD-PBE0": -0.42, "HISS": -0.7}, {"member": "cell 5, site 143 (In2Zn2)", "r²SCAN": 0.18, "HSE06": 0.04, "DD-PBE0": -0.25, "HISS": -0.43, "HSE06, relaxed": 0.02}, {"member": "cell 5, site 156 (In3)", "r²SCAN": 0.16, "HSE06": 0.03, "DD-PBE0": -0.26, "HISS": -0.46, "HSE06, relaxed": -0.02}, {"member": "cell 6, site 100 (In2Zn)", "r²SCAN": 0.32, "HSE06": 0.34, "DD-PBE0": 0.05, "HISS": 0.02, "HSE06, relaxed": 0.29}, {"member": "cell 6, site 133 (In3Zn)", "r²SCAN": -0.45, "HSE06": -0.59, "DD-PBE0": -0.88, "HISS": -1.13, "HSE06, relaxed": -0.6}, {"member": "cell 6, site 158 (InZn2)", "r²SCAN": -0.27, "HSE06": -0.39, "HISS": -0.87, "HSE06, relaxed": -0.42}, {"member": "cell 7, site 89 (In4)", "r²SCAN": 1.29, "HSE06": 1.04, "DD-PBE0": 0.76, "HISS": 0.44, "HSE06, relaxed": 1.02}]}, {"quantity": "the barrier of the lowest hop found at charge +1 (H moves among the metals), in eV", "methods_and_checks": ["Plane-wave PAW DFT, in periodic amorphous cells of about 72 metal atoms that a learned potential quenched and r²SCAN relaxed. r²SCAN found the structures, and the hybrids are single points there. DD-PBE0 has 1/ε∞ of exact exchange, and HISS is a double range-separated hybrid. \"HSE06, relaxed\" is no single point, but has each structure converged again in HSE06. At each charge DFT relaxed starting structures about the site, and for a full shell that stayed there a learned potential proposed more. The lowest form at the site was taken, which needn't be the lowest in the cell. Where hops were searched, it then settled, step by step, into any lower minimum that it reaches with its electrons kept, either over less than 0.2 eV or, if that minimum is no hop away, by a way no higher than its lowest hop. Values are for the settled form unless they say otherwise. Only forms with the H on metal were searched, and a hydroxyl beside trapped electrons may lie lower. Further electrons count as the defect's if a metal within 4.2 Å of the H has a good share of them, so their trap may be a new bond beside it. Some starts at −1 moved metals or an O by 1 to 3 Å to make room for one, and how fast such a form arises is unknown. The learned potential followed up only the first round of those starts, and only where that gave a new or lower form. A hop moves an O or H by over 1.5 Å to another site, or changes what an H is bonded to. It keeps any trapped electrons at every minimum and saddle on its way, and in r²SCAN has a barrier back of at least 0.15 eV. Its barrier is r²SCAN's highest saddle over the start, with no zero-point energy or correction for images. Where it has several, those within 0.1 eV of that one were tested too, and some lower ones, as where its prefactor is large. Its rate adds the waiting time over any of them that lengthens the wait by a quarter or more in some method. An untested one may still be the slowest. A rate is along that one way, and counts no time in any minimum but the start. A hop's end may fall further. A single hop may be undone, so these aren't the activation energies of diffusion. A hop is a site's lowest of its sort in r²SCAN, even where the defect would sooner ionise. A site has no value where none of that sort was converged, and may have none where its search suggests a lower one, so those that have one needn't be typical. Nor has it one in a method in which the hop is shallow, with a filled level at its start or a counted saddle over the conduction edge or within 0.3 eV of it. Against the RPA at the same structures, 36 barriers of defects with H were on average 12% lower in r²SCAN, and 7 to 8% in HSE06 and DD-PBE0, while HISS's scattered by 12%. For 24 of bare vacancies, the root mean square difference was 5% in HSE06 and DD-PBE0, 10% in r²SCAN and 14% in HISS. Converged again in cells eight times as large, in r²SCAN at the lower cutoff, 61 barriers moved by 0.10 eV (root mean square; 12% of their mean), and most where the defect rearranges the film widely. Nine more had saddles whose filled level lay over r²SCAN's conduction edge or within 0.3 eV of it, and at least four of those ionised. Even with their electrons kept at the defect, the nine fell by 25% on average (17% in HSE06 at those structures), and two by over 75%. We found no measured barrier or rate that is known to be this defect's, so these values are unchecked. Models of films' anneals and transistors' drift that were built on like calculations have missed their tests against measurements."], "members": [{"member": "cell 1, site 140 (In3Zn)", "r²SCAN": 2.33, "HSE06": 2.22, "DD-PBE0": 2.23, "HISS": 2.2, "HSE06, relaxed": 2.18}, {"member": "cell 3, site 164 (In2Zn)", "note": "In r²SCAN it would probably ionise first.", "r²SCAN": 1.85, "HSE06": 1.89, "DD-PBE0": 1.89, "HISS": 1.97, "HSE06, relaxed": 1.85}, {"member": "cell 4, site 123 (In4)", "note": "In r²SCAN it would probably ionise first.", "r²SCAN": 2.0, "HSE06": 2.05, "DD-PBE0": 2.06, "HISS": 2.23, "HSE06, relaxed": 2.05}, {"member": "cell 4, site 76 (In3)", "r²SCAN": 1.51, "HSE06": 1.49, "DD-PBE0": 1.5, "HISS": 1.59, "HSE06, relaxed": 1.51}, {"member": "cell 5, site 113 (In3)", "note": "Its defect led to a lower form of the cell.", "r²SCAN": 0.28, "HSE06": 0.3, "DD-PBE0": 0.3, "HISS": 0.39, "HSE06, relaxed": 0.3}, {"member": "cell 5, site 156 (In3)", "note": "In r²SCAN it would probably ionise first.", "r²SCAN": 1.91, "HSE06": 1.9, "DD-PBE0": 1.91, "HISS": 1.94, "HSE06, relaxed": 1.92}, {"member": "cell 6, site 133 (In3Zn)", "r²SCAN": 1.1, "HSE06": 1.15, "DD-PBE0": 1.15, "HISS": 1.15, "HSE06, relaxed": 1.15}, {"member": "cell 6, site 158 (InZn2)", "note": "In r²SCAN it would probably ionise first.", "r²SCAN": 1.71, "HSE06": 1.7, "DD-PBE0": 1.71, "HISS": 1.78, "HSE06, relaxed": 1.7}, {"member": "cell 7, site 123 (In4)", "note": "In r²SCAN it would probably ionise first.", "r²SCAN": 1.7, "HSE06": 1.76, "DD-PBE0": 1.77, "HISS": 1.86, "HSE06, relaxed": 1.73}, {"member": "cell 7, site 89 (In4)", "note": "In r²SCAN it would probably ionise first.", "r²SCAN": 0.94, "HSE06": 0.8, "DD-PBE0": 0.81, "HSE06, relaxed": 0.81}]}]}